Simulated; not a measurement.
{"title": "Selective deposition: the packing of a layer of HBpin [pinacolborane] on amorphous HfO₂ with 6.7 OH per nm²", "series": [{"series": "Selective deposition: a layer of HBpin [pinacolborane] on each surface", "what_changes": "the surface"}, {"series": "Selective deposition: a layer of each inhibitor on amorphous HfO₂ with 6.7 OH per nm²", "what_changes": "the inhibitor"}], "layer": "a layer of BC₆H₁₂O₂ from HBpin, held by B–O bonds, in place of some of the face's H", "equation": "HBpin + H* → BC₆H₁₂O₂* + H₂", "notation": "A star marks what is bound to the surface.", "method": {"slab": "The slab was cut from a glass that the learned potential PET-MAD-S 1.6 quenched from the melt, and that r²SCAN+rVV10 relaxed to zero stress. Its lower part is held, and carries three split water molecules. That potential placed the water, and annealed the slab, and r²SCAN+rVV10 then chose among several forms. For this record DFT relaxed all but the 49 held atoms of the slab's 105 (Hf₂₈H₁₄O₆₃), in a periodic cell of 11.05 by 10.82 Å at 92° (1.19 nm²) that is 32.5 Å high.", "dft": "Plane-wave PAW DFT, with a cutoff of 540 eV (around which the plane waves fade out), the Γ point alone, Gaussian smearing of 0.01 eV and a dipole correction. Each gas is one molecule in a box, at the same cutoff. Structures were converged on r²SCAN+rVV10's own forces, nearly always to 0.04 eV/Å, and to 0.1 unless a doubt says otherwise, by our optimiser, in which a learned potential only chooses the next point. Each energy is then a single point with a search for lower electronic states, magnetic ones included. The values in HSE06-D3(BJ), optB88-vdW, rev-vdW-DF2 and ωB97M-V are such single points on r²SCAN+rVV10's structures, and not those methods' own minima or saddles.", "form": "Its form is the product of a first reaction on the clean face: exchange of its H with the face's O–H. Our rule on r²SCAN+rVV10's rates picked it as the likeliest to last, of the forms that were calculated.", "search": "Molecules were added one at a time, from 405 starts in all, which the potential PET-MAD (PET-MAD-S 1.6, learned from r²SCAN without spin), with D3(BJ) added, relaxed and ranked. In that search each took the lowest site that was left, and the earlier ones kept theirs, though DFT may have preferred other sites at each coverage. The best were also annealed from 450 K with a second learned potential. At each listed coverage DFT took a few steps from the best few of each search, and relaxed the lowest. A lower packing may exist."}, "known_errors": ["This method's transition states missed our check against measurements: r²SCAN+rVV10 put 18 of 19, mostly of small molecules on silicon and metals, lower against the gas than experiments do, and was off by 0.38 eV on average (76% of their mean size, or 3.7 decades in a rate at 250 °C), and rev-vdW-DF2 by 0.30 eV (59%). A second check judged r²SCAN+rVV10's mean errors by pass marks that we fixed beforehand. Its measurements are mostly of small molecules, and its desorptions mostly of weakly bound ones, near 200 K. The 55 free-energy barriers to desorption from metals were 22% off, mostly too high, which passes, but is no better than guessing one value for all (rev-vdW-DF2 was 30% off, mostly too low, and misses). Without Au and Ag r²SCAN+rVV10's error is 32%, which would miss. The 31 on bare oxides and graphite were 18% off, which passes (rev-vdW-DF2 was 29% off, and misses). The 20 prefactors of desorption were 1.5 decades off, mostly too high, which only just passes, but is no better than guessing one value for all. The 16 free-energy barriers to a first reaction on metals were 26% off, mostly too low, which misses (rev-vdW-DF2 was 26% off, mostly too low, and misses). The 14 free-energy barriers to a layer's decomposition on metals were 51% off, mostly too high, which misses, and is no better than guessing one value for all (rev-vdW-DF2 was 50% off, and misses). The worst was four times too high, in a perfect layer that left its fragments no free site, and 3 more layers gave no value. The 10 chances that a precursor reacts at a collision were 4.2 decades off, too high in 8, which misses, and is no better than guessing one value for all (rev-vdW-DF2 was 4.0 decades off, too high in 8, and misses). About half of those references are our estimates from the dose that saturates a face, whereas the calculation is for its best site. The 12 chances that H₂ or CH₄ reacts at a collision with a metal were 1.6 decades off, too high in 12, which passes (rev-vdW-DF2 was 1.0 decades off, too high in 10, and passes). The 43 full layers' densities were 27% off, which misses. On metals the outcome was right for 42 of 43 molecules that react on heating, and 18 of 27 that leave whole, which misses. Another 5 of its slowest cases hadn't ended. No rate was checked for a precursor of Mo, Ru or Hf, on a native oxide, or for any precursor on a layer.", "Of 30 random early layers that were searched again, twice as hard and from another seed, 28 (nine on conductors) were compared in r²SCAN+rVV10, as the other two had since been given another form. The full layer's count changed in 10 (36%), by one molecule in seven and by two in three, so its density is rough. At the same coverage the mean energy of adding moved by 0.05 eV on average (4% of its mean size), either way. The first molecule's moved by over 0.1 eV in five, and by 0.69 eV (32%) at most.", "This is one patch of 1.2 nm² of one glass, whose sites differ from each other and from other patches'.", "Every molecule takes one form, that of the first on the clean face, and counts only if it lies about as close to the face as that. Later reactions, such as further bonds to the face or cross-links, are left out, as are the barriers to adding each molecule. The cell holds a whole number of molecules, so the density comes in steps of 0.84 per nm². A real layer has disorder and gaps that so small a cell can't show.", "Energies are electronic ones, extrapolated to no smearing, with no zero-point, thermal or entropy terms and no spin–orbit coupling. They hold for this slab and coverage, and the slab's size wasn't varied for this case.", "These are calculated steps on ideal slabs, and no forecast of whether or where a film grows, even where the methods agree. A rule that we built on such steps called 22 of 50 published cases of selective deposition rightly (44%), where always saying “no selectivity” gets 25."], "doubts": ["Some of these results are doubtful; see the notes after them."], "coverages": {"about": "An energy of adding is the equation's, for each molecule that was added since the row before, and is negative where that is favourable. Heights are those of each molecule's top atom above the clean face's four highest heavy atoms. The hidden share and the widest opening (a circle's diameter) are of the molecules' van der Waals spheres, seen from straight above. The spacing is the mean distance to the nearest molecule's foot. Charges are Bader's, for each molecule's largest fragment. All but the energies are r²SCAN+rVV10's.", "in_order": [{"molecules": 0, "per_nm2": 0.0, "protons_on_the_face": {"O–H": 8}, "dipole_e_Å": 0.45, "levels_from_the_vacuum_eV": {"highest_filled": -5.68, "lowest_empty": -1.4}}, {"molecules": 1, "per_nm2": 0.8, "energy_of_adding_eV": {"r²SCAN+rVV10": -1.88, "rev-vdW-DF2": -1.65, "optB88-vdW": -1.89, "HSE06-D3(BJ)": -1.87, "ωB97M-V": -1.9}, "bonds_to_the_face": {"B–O": {"for_each_molecule": 1.0, "mean_Å": 1.33}}, "hydrogen_bonds": {"the face's O–H to its O": {"for_each_molecule": 1.0, "mean_Å": 1.91}}, "heights_Å": [4.0], "spacing_Å": 10.8, "hidden_share": 0.31, "widest_opening_Å": 8.3, "charge_e": 0.8, "protons_on_the_face": {"O–H": 7}, "dipole_e_Å": 0.54, "levels_from_the_vacuum_eV": {"highest_filled": -5.56, "lowest_empty": -1.26}}, {"molecules": 2, "per_nm2": 1.7, "bonds_to_the_face": {"B–O": {"for_each_molecule": 1.0, "mean_Å": 1.34}}, "hydrogen_bonds": {"the face's O–H to its O": {"for_each_molecule": 1.0, "mean_Å": 1.93}}, "heights_Å": [3.9, 4.2], "spacing_Å": 6.5, "hidden_share": 0.62, "widest_opening_Å": 3.8, "charge_e": 0.8, "protons_on_the_face": {"O–H": 6}, "dipole_e_Å": 0.66, "levels_from_the_vacuum_eV": {"highest_filled": -5.35, "lowest_empty": -1.07}}, {"molecules": 3, "per_nm2": 2.5, "bonds_to_the_face": {"B–O": {"for_each_molecule": 1.0, "mean_Å": 1.33}}, "hydrogen_bonds": {"the face's O–H to its O": {"for_each_molecule": 0.7, "mean_Å": 1.78}}, "heights_Å": [4.1, 5.1, 6.6], "spacing_Å": 3.7, "hidden_share": 0.82, "widest_opening_Å": 3.5, "charge_e": 0.8, "protons_on_the_face": {"O–H": 5}, "dipole_e_Å": 0.97, "levels_from_the_vacuum_eV": {"highest_filled": -4.91, "lowest_empty": -0.63}}, {"molecules": 4, "per_nm2": 3.3, "is": "the full layer", "bonds_to_the_face": {"B–O": {"for_each_molecule": 1.0, "mean_Å": 1.34}}, "hydrogen_bonds": {"the face's O–H to its O": {"for_each_molecule": 0.8, "mean_Å": 1.78}}, "heights_Å": [3.9, 3.9, 5.0, 6.7], "spacing_Å": 4.0, "hidden_share": 1.0, "widest_opening_Å": 0.3, "charge_e": 0.8, "protons_on_the_face": {"O–H": 4}, "dipole_e_Å": 0.89, "levels_from_the_vacuum_eV": {"highest_filled": -5.0, "lowest_empty": -0.72}}, {"molecules": 5, "per_nm2": 4.2, "is": "one more than the full layer", "bonds_to_the_face": {"B–O": {"for_each_molecule": 1.0, "mean_Å": 1.34}, "O–Hf": {"for_each_molecule": 0.2, "mean_Å": 2.66}}, "hydrogen_bonds": {"the face's O–H to its O": {"for_each_molecule": 0.2, "mean_Å": 1.57}}, "heights_Å": [2.8, 3.8, 4.6, 6.3, 7.3], "spacing_Å": 3.3, "hidden_share": 1.0, "widest_opening_Å": 0.2, "charge_e": 0.79, "protons_on_the_face": {"O–H": 3}, "dipole_e_Å": 1.08, "levels_from_the_vacuum_eV": {"highest_filled": -4.89, "lowest_empty": -0.46}}]}, "full_layer": {"criterion": "By our own criterion the layer is full once further molecules would each gain over 1.1 eV less than the first, on average. That includes 0.3 eV, as its first molecule lies deeper than in the separate calculation on the clean face. The rest is, roughly and within bounds of our own, how much more weakly a molecule could bind and still be taken up and stay at 200 °C.", "molecules": 4, "per_nm2": 3.3, "count_by_each_method_among_the_listed_coverages": {"r²SCAN+rVV10": 4, "rev-vdW-DF2": 4, "optB88-vdW": 4, "HSE06-D3(BJ)": 4, "ωB97M-V": 4}}, "values": [{"quantity": "the energy of adding the first molecule", "eV": {"r²SCAN+rVV10": -1.88, "rev-vdW-DF2": -1.65, "optB88-vdW": -1.89, "HSE06-D3(BJ)": -1.87, "ωB97M-V": -1.9}, "agreement": "The slab's 5 methods with dispersion agree on the sign, and span 0.25 eV, or 13% of r²SCAN+rVV10's value."}, {"quantity": "the mean energy of adding a molecule, up to the full layer", "eV": {"r²SCAN+rVV10": -1.5, "rev-vdW-DF2": -1.34, "optB88-vdW": -1.63, "HSE06-D3(BJ)": -1.5, "ωB97M-V": -1.58}, "agreement": "The slab's 5 methods with dispersion agree on the sign, and span 0.29 eV, or 19% of r²SCAN+rVV10's value."}], "structure": {"about": "The full layer as r²SCAN+rVV10 relaxed it, in Å, without the hydrogens on carbon. The vacuum lies along +z.", "cell_in_the_plane": [[11.05, 0.0], [-0.3, 10.82]], "molecules": ["B 4.71 4.69 19.96; O 4.29 5.29 21.14; C 4.24 4.27 22.16; C 4.51 4.89 23.52; C 2.84 3.68 22.12; C 5.33 3.26 21.67; C 5.04 1.82 22.04; C 6.74 3.65 22.08; O 5.25 3.41 20.23", "B 2.62 10.15 18.01; O 2.67 8.79 18.28; C 1.76 8.49 19.37; C 0.86 7.34 18.97; C 2.58 8.08 20.58; C 0.98 9.83 19.53; C 0.67 10.11 20.99; C -0.25 9.90 18.65; O 1.89 10.83 18.97", "B 7.15 7.79 18.49; O 6.99 7.13 19.70; C 7.16 8.08 20.77; C 6.19 7.78 21.89; C 8.58 7.95 21.28; C 6.89 9.45 20.06; C 7.69 10.60 20.63; C 5.41 9.80 19.99; O 7.30 9.17 18.69", "B 1.18 3.58 18.03; O 1.03 4.07 19.31; C -0.29 3.65 19.76; C -0.10 2.34 20.50; C -0.86 4.70 20.68; C -1.06 3.46 18.42; C -1.65 4.76 17.92; C -2.15 2.41 18.40; O 0.01 3.03 17.52"], "atoms_of_the_face_that_they_are_bonded_to": "O 3.19 10.68 16.90; O 2.31 3.59 17.29; O 7.18 7.23 17.29; O 4.58 5.19 18.75"}, "notes_on_the_results": {"doubts": ["Its first molecule's energy is -1.88 eV in r²SCAN+rVV10, where the separate calculation of its reactions on the clean face gave -1.31, at another site or in another pose or cell."]}, "run_times": ["search for a layer's packing with the learned potential PET-MAD and D3(BJ), 5 runs (126 to 210 atoms): 484 to 819 s each on 32 vCPUs (AMD EPYC, Intel Xeon).", "r²SCAN+rVV10 relaxation, with the learned potential PET-MAD choosing the steps, 3 runs (105 to 165 atoms): 23 to 186 s each on 16 vCPUs (AMD EPYC, Intel Xeon).", "r²SCAN+rVV10 single point, with a search for lower electronic states, 8 runs (105 to 205 atoms): 104 to 225 s each on 16 vCPUs (AMD EPYC, Intel Xeon).", "anneals by molecular dynamics, and relaxations with a learned potential, and not DFT, 5 runs (125 to 205 atoms): 40 to 198 s each on one shared H100.", "r²SCAN+rVV10 start of a relaxation, with the learned potential PET-MAD choosing the steps, 25 runs (125 to 205 atoms): 54 to 152 s each on 16 vCPUs (AMD EPYC, Intel Xeon).", "r²SCAN+rVV10 relaxation of a molecule in the DFT code, with the learned potential PET-MAD choosing the steps, 2 runs (2 to 22 atoms): 23 to 31 s each on 8 vCPUs (AMD EPYC).", "r²SCAN+rVV10 single point of a molecule in the DFT code, with a search for lower electronic states, 2 runs (2 to 22 atoms): 27 to 42 s each on 8 vCPUs (AMD EPYC).", "search for a layer's weakest molecule with the learned potential PET-MAD and D3(BJ) (189 atoms): 152 s on 16 vCPUs (AMD EPYC).", "rev-vdW-DF2 single point, with a search for lower electronic states, 6 runs (105 to 205 atoms): 49 to 104 s each on 16 vCPUs (AMD EPYC).", "optB88-vdW single point, with a search for lower electronic states, 6 runs (105 to 205 atoms): 69 to 115 s each on 16 vCPUs (AMD EPYC, Intel Xeon).", "HSE06-D3(BJ) single point, with a search for lower electronic states, 4 runs (105 to 185 atoms): 19 to 26 s each on one H200.", "ωB97M-V single point, with a search for lower electronic states, 4 runs (105 to 205 atoms): 43 to 67 s each on one H200.", "ωB97M-V single point, with a search for lower electronic states, 2 runs (125 to 185 atoms): 52 to 68 s each on one H100.", "HSE06-D3(BJ) single point, with a search for lower electronic states, 2 runs (145 to 205 atoms): 23 to 25 s each on one H100.", "rev-vdW-DF2 single point of a molecule in the DFT code, with a search for lower electronic states, 2 runs (2 to 22 atoms): 15 to 40 s each on 8 vCPUs (Intel Xeon).", "optB88-vdW single point of a molecule in the DFT code, with a search for lower electronic states, 2 runs (2 to 22 atoms): 15 to 40 s each on 8 vCPUs (Intel Xeon).", "HSE06-D3(BJ) single point of a molecule in the DFT code, with a search for lower electronic states (22 atoms): 16 s on one H100.", "ωB97M-V single point of a molecule in the DFT code, with a search for lower electronic states (22 atoms): 22 s on one H200.", "HSE06-D3(BJ) single point of a molecule in the DFT code, with a search for lower electronic states (2 atoms): 13 s on 8 vCPUs (Intel Xeon).", "ωB97M-V single point of a molecule in the DFT code, with a search for lower electronic states (2 atoms): 36 s on 8 vCPUs (AMD EPYC)."]}